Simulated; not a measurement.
{"formula": "K2MnSn3O8", "space_group": "R3m", "property": "orbital make-up of the electronic states", "method": {"name": "r²SCAN+U (U = 1.7 eV on Mn), with Löwdin's projections of the states", "program": "our DFT code", "known_error": "In our tests on eleven compounds of Cr to Ni, VASP's U, which acts on other orbitals than our DFT code's, gave the d states 1 to 9 points more of the valence edge, in one made the lowest empty state another band's, and moved the d states' centre up by up to 0.4 eV and the anion's p down by up to 0.6 in the five where those were compared, while another choice of orbitals often changes a share by 10 to 60% of itself."}, "notes": ["Our DFT code projects the states on free atoms' orbitals, made orthogonal by Löwdin's method, and our own script averages over energy, so counts and shares are approximate.", "A shell's centre is the mean energy of the middle 80% of its filled states, over all its element's atoms, and its marks are the means around their 10% and 90% points. Its count includes its share of the bonds, so a formally empty shell has one too.", "What a shell has below the lowest energy that is counted, as in the 2s bands of N, O and F, is left out, so its count can be short.", "Energies are from the valence-band top, and states are counted down to −12 eV, or −17 for K 3p and Sn 5s. A shell may have gaps between its marks, so its centre is a mean and needn't be a level. Weight in a distant band can pull a mark far out, and the centre too.", "The U lowers the filled states of the shell that it acts on and raises the empty ones, so these figures depend on its size.", "The shares of the highest filled and the lowest empty state are means over any states that are degenerate with them. Those within 0.3 eV can differ, since a flatter band nearby can outweigh that state.", "These states are calculated without spin–orbit coupling, which would split Sn 5p.", "The remaining notes are on the crystal's structure and ground state.", "In our tests on oxides of divalent Mn or Ni, the gap in r²SCAN with a U was mostly too narrow, by up to 1.8 eV.", "r²SCAN+U can choose the wrong magnetic order, or give one to a crystal that really has none."], "caution": "Some of these results are doubtful; see the notes after them.", "structure": {"cell": {"a": 6.365, "c": 19.548}, "sites": [["K", "3a", 0, 0, 0], ["K", "3a", 0, 0, 0.3537], ["Mn", "3a", 0, 0, 0.5187], ["Sn", "9b", 0.1659, 0.8341, 0.8327], ["O", "3a", 0, 0, 0.2218], ["O", "3a", 0, 0, 0.7772], ["O", "9b", 0.16, 0.84, 0.1144], ["O", "9b", 0.1791, 0.8209, 0.5556]], "relaxed_in": "r²SCAN+U (U = 1.7 eV on Mn)", "starting_structure": "a calculated one from the Alexandria database"}, "values": {"filled_shells": {"K 3p": {"electrons_per_atom": 6.0, "centre_eV": -13.32, "lower_mark_eV": -13.5, "upper_mark_eV": -13.2}, "Mn 3d": {"electrons_per_atom": 5.2, "centre_eV": -2.37, "lower_mark_eV": -4.7, "upper_mark_eV": -0.2}, "Sn 5s": {"electrons_per_atom": 0.7, "centre_eV": -7.45, "lower_mark_eV": -8.0, "upper_mark_eV": -6.3}, "Sn 5p": {"electrons_per_atom": 0.9, "centre_eV": -4.96, "lower_mark_eV": -5.9, "upper_mark_eV": -3.5}, "O 2p": {"electrons_per_atom": 5.1, "centre_eV": -3.51, "lower_mark_eV": -6.2, "upper_mark_eV": -2.1}}, "shares_within_0.3_eV_of_the_valence_band_top_percent": {"Mn 3d": 49, "O 2p": 47, "Sn 5p": 1, "the rest": 3}, "shares_within_0.3_eV_of_the_conduction_band_bottom_percent": {"Sn 5s": 19, "O 2p": 16, "Mn 3d": 1, "the rest": 64}, "shares_of_the_highest_filled_state_percent": {"O 2p": 51, "Mn 3d": 47, "the rest": 2}, "shares_of_the_lowest_empty_state_percent": {"Sn 5s": 18, "O 2p": 13, "Mn 3d": 1, "the rest": 68}}, "ground_state": {"method": "r²SCAN+U", "program": "our DFT code", "energy_above_hull_meV_per_atom": 29, "magnetic_order": "antiferromagnetic"}, "notes_on_the_results": {"notes": ["The highest energy at which K 3p holds most of the states is −13.13 eV, and the next band begins 5.00 eV above that.", "The rest of the states lies in shells that aren't named, such as most elements' outer s, or in no orbital, as between the atoms. At the conduction-band bottom it is so large that the named shells are a poor description. Most metals' empty p shells aren't projected on, so their neighbours' counts and shares take in part of that weight."]}, "run_times": {"this_property": ["Our DFT code, r²SCAN+U single point with density of states (28 atoms, 75 k-points, 600-point k-mesh for the density of states, spin-polarised): 13 min on 16 vCPUs (Intel Xeon)."]}}